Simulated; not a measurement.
{"formula": "CsRb2CaF5", "space_group": "Immm", "property": "electric field gradients and quadrupole couplings", "method": {"name": "r²SCAN", "program": "dft", "known_error": "In our tests on 74 crystals, 83 quadrupole couplings of various elements lay typically 10% from the measured ones, and within 25% four times in five, though small ones can be far off."}, "notes": ["The gradients are for atoms at rest. Vzz is the tensor's principal value of largest size. A coupling is the size of eQVzz/h, for the isotope's tabulated quadrupole moment Q (Stone, IAEA, INDC(NDS)-0833, 2021). A site's number counts its element's sites in the structure's order.", "The remaining notes are on the crystal's structure and ground state.", "The gap of a halide in r²SCAN is typically 25 to 35% too narrow, by our tests."], "values": {"sites": {"Cs": {"Vzz_1e21_V_per_m2": 8.24, "asymmetry": 0.22, "isotope": "133Cs", "quadrupole_coupling_size_MHz": 0.683, "highest_NQR_line_MHz": 0.146}, "Rb": {"Vzz_1e21_V_per_m2": -4.65, "asymmetry": 0.44, "Vzz_axis": "along c (towards a neighbouring F)", "isotope": "87Rb", "quadrupole_coupling_size_MHz": 15.0, "highest_NQR_line_MHz": 7.75}, "Ca": {"Vzz_1e21_V_per_m2": 0.93, "asymmetry": 0.15, "isotope": "43Ca", "quadrupole_coupling_size_MHz": 0.917, "highest_NQR_line_MHz": 0.196}, "F1": {"Vzz_1e21_V_per_m2": -0.52, "asymmetry": 0.15}, "F2": {"Vzz_1e21_V_per_m2": -0.52, "asymmetry": 0.3}}}, "structure": {"cell": {"a": 4.401, "b": 6.581, "c": 13.166}, "sites": [["Cs", "2a", 0, 0, 0], ["Rb", "4j", 0.5, 0, 0.2844], ["Ca", "2c", 0.5, 0.5, 0], ["F", "2d", 0.5, 0, 0.5], ["F", "8l", 0, 0.2341, 0.3751]], "relaxed_in": "r²SCAN", "starting_structure": "a calculated one from the Alexandria database"}, "ground_state": {"method": "r²SCAN", "program": "dft", "energy_above_hull_meV_per_atom": 16, "magnetic_order": "none"}, "run_times": {"this_property": ["r²SCAN single point with electric field gradients (9 atoms, 192 k-points): 15 s on 4 vCPUs (Intel Xeon)."]}}